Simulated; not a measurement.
{"formula": "CuZn(OH)3Cl", "space_group": "P2_1/m", "property": "one free layer's structure and bands, and the energy to peel it off the crystal", "method": {"name": "r²SCAN+rVV10, with HSE06 for the gap that is marked so", "program": "dft", "known_error": "Layers with moments or a Hubbard U are all but untested against measurement, and in our tests of r²SCAN+rVV10 on others its exfoliation energies lay within the wide scatter of measurements for three crystals and 35% under the one measurement for a fourth, the gaps of 11 monolayers were on average a fifth narrower than tunnelling spectra give on a substrate (which itself narrows them), and the ionisation energies of three dichalcogenides were within 0.15 eV of the usual values on a substrate, so that with the narrow gaps their affinities came out 0.4 to 0.6 eV too large, while wide-gap BN's ionisation energy was 1.5 eV too small. Those tests were all without HSE06."}, "notes": ["The layers touch through hydrogen atoms and may be held by hydrogen bonds, which hold none of the crystals in our tests.", "The gap is called direct or indirect in the zone of the layer's magnetic cell.", "X lies along the layer's a, and Y along its b.", "The layer's values leave out spin–orbit coupling.", "The free layer keeps the order of spins that it has within the crystal, and no other was tried.", "The shortest contact between the crystal's layers is H–Cl.", "The layer was relaxed with about 14 Å of vacuum between its images, keeping its symmetry, and wasn't tested for distortions or unstable vibrations. Its cell is converged to about 0.3% by its stress, with any steps made between relaxations in fixed cells.", "The space group and the ground state are the bulk crystal's, as are the sizes of the errors in the later notes, though their warnings about the method hold for the layer too.", "The remaining notes are on the crystal's structure and ground state.", "Without a U, the gap in r²SCAN+rVV10 of a compound with moments on an open d shell can be several times too narrow.", "r²SCAN+rVV10 can choose the wrong magnetic order, or give one to a crystal that really has none."], "caution": "Some of these results are doubtful; see the notes after them.", "values": {"exfoliation_energy_meV_per_Å2": 36.7, "exfoliation_energy_meV_per_atom": 71, "layer_band_gap_eV": 1.53, "layer_gap_is_direct": null, "layer_least_direct_gap_eV": 1.54, "layer_least_direct_gap_at": "Y", "layer_band_gap_hse06_eV": 3.98, "layer_ionisation_energy_eV": 5.48, "layer_electron_affinity_eV": 3.95, "layer_magnetic_order": "antiferromagnetic", "layer_thickness_between_outermost_nuclei_Å": 3.89, "layer_strain_when_freed_percent": {"least": -0.5, "greatest": 0.6}, "layer_spacing_in_the_crystal_Å": 5.66, "shortest_contact_between_layers_Å": 2.31}, "structure": {"free_layer": {"layer_group_in_its_standard_setting": "p2_1/m11", "cell": {"a": 6.366, "b": 10.875, "gamma": 90.0}, "columns": ["element", "x", "y", "height_Å", "moment_within_its_sphere_μB"], "atoms": [["Cu", 0.0, 0.25, 0.0, 0.7], ["Cu", 0.0, 0.75, 0.0, -0.7], ["Cu", 0.5, 0.25, 0.0, 0.7], ["Cu", 0.5, 0.75, 0.0, -0.7], ["Zn", 0.25, 0.002, -0.143, 0.0], ["Zn", 0.25, 0.502, -0.143, 0.0], ["Zn", 0.75, 0.498, 0.143, 0.0], ["Zn", 0.75, 0.998, 0.143, 0.0], ["O", 0.515, 0.0914, -0.909, 0.03], ["O", 0.515, 0.5914, -0.909, -0.03], ["O", 0.985, 0.0914, -0.909, 0.03], ["O", 0.985, 0.5914, -0.909, -0.03], ["O", 0.75, 0.323, -0.858, 0.06], ["O", 0.75, 0.8229, -0.858, -0.06], ["O", 0.25, 0.177, 0.858, 0.06], ["O", 0.25, 0.6771, 0.858, -0.06], ["O", 0.015, 0.4086, 0.909, 0.03], ["O", 0.015, 0.9086, 0.909, -0.03], ["O", 0.485, 0.4086, 0.909, 0.03], ["O", 0.485, 0.9086, 0.909, -0.03], ["H", 0.5182, 0.0956, -1.87, 0.0], ["H", 0.5182, 0.5956, -1.87, 0.0], ["H", 0.9818, 0.0956, -1.87, 0.0], ["H", 0.9818, 0.5956, -1.87, 0.0], ["H", 0.75, 0.3172, -1.819, 0.0], ["H", 0.75, 0.8172, -1.819, 0.0], ["H", 0.25, 0.1828, 1.819, 0.0], ["H", 0.25, 0.6828, 1.819, 0.0], ["H", 0.0182, 0.4044, 1.87, 0.0], ["H", 0.0182, 0.9044, 1.87, 0.0], ["H", 0.4818, 0.4044, 1.87, 0.0], ["H", 0.4818, 0.9044, 1.87, 0.0], ["Cl", 0.25, 0.3543, -1.944, -0.01], ["Cl", 0.25, 0.8543, -1.944, 0.01], ["Cl", 0.75, 0.1457, 1.944, -0.01], ["Cl", 0.75, 0.6457, 1.944, 0.01]], "relaxed_in": "r²SCAN+rVV10"}, "bulk_crystal": {"cell": {"a": 5.465, "b": 6.329, "c": 5.662, "beta": 91.62}, "sites": [["Cu", "2a", 0, 0, 0], ["Zn", "2e", 0.4902, 0.25, 0.0259], ["O", "2e", 0.1372, 0.25, 0.8464], ["O", "4f", 0.3213, 0.5169, 0.1554], ["H", "2e", 0.0978, 0.25, 0.6783], ["H", "4f", 0.3095, 0.5477, 0.3228], ["Cl", "2e", 0.7996, 0.25, 0.3582]], "relaxed_in": "r²SCAN+rVV10", "starting_structure": "a calculated one from the Materials Project"}}, "ground_state": {"method": "r²SCAN+rVV10", "program": "dft", "energy_above_hull_meV_per_atom": 1, "magnetic_order": "antiferromagnetic"}, "notes_on_the_results": {"notes": ["The layer's gap comes out indirect, with its valence top at Γ and its conduction bottom at Y, but by under 0.1 eV, too little for the method to settle.", "In HSE06, by the DFT code, at the same positions and without spin–orbit coupling, the layer's gap is 3.98 eV. The crystal's gap in HSE06 is 4.04 eV.", "The cell given is the layer's magnetic one, with 2 times the area of its chemical cell."]}, "run_times": {"this_property": ["r²SCAN+rVV10 single point, 15 runs (36 atoms, spin-polarised): from 16 s to 33 s (both of those: 60 k-points) on 16 vCPUs (AMD EPYC), summing to 5.7 min.", "r²SCAN+rVV10 relaxation in a fixed cell, 7 runs (36 atoms, spin-polarised): from 27 s (12 k-points, cell with vacuum, 4 steps) to 50 s (60 k-points, 8 steps) on 16 vCPUs (AMD EPYC), summing to 4.6 min.", "r²SCAN+rVV10 single point with band energies, 2 runs (36 atoms, 12 k-points, spin-polarised, cell with vacuum): 43 s (bands at 22 k-points) and 59 s (bands at 33 k-points) on 16 vCPUs (AMD EPYC).", "HSE06 single point with band energies (36 atoms, 4 k-points, bands at 1 k-point, spin-polarised, cell with vacuum): 62 s on 32 vCPUs (AMD EPYC).", "HSE06 single point with band energies (36 atoms, 16 k-points, bands at 1 k-point, spin-polarised): 75 s on 16 vCPUs (AMD EPYC).", "Together these used 4.1 vCPU-hours."]}}